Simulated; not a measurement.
{"formula": "FrAmO2", "space_group": "P6_3/mmc", "property": "band gap", "method": {"name": "HSE06, without phonons or spin–orbit coupling", "program": "our DFT code", "known_error": "We have no test on such magnets, and in our tests on four magnetic dioxides of actinides HSE06 missed the measured gap by 0.3 eV on average."}, "notes": ["With americium this gap may depend on the code: in our one test, of its diiodide, VASP's was 0.4 eV narrower than our DFT code's.", "HSE06 with spin–orbit coupling isn't set up here for magnets.", "Spin–orbit coupling, which is left out, splits a partly filled f shell, and may change this gap markedly.", "The remaining notes are on the crystal's structure and ground state.", "Nearly all the compounds of Am and Fr from which the hull is built are copies of like elements' compounds, so a missing competing phase is likelier than usual.", "A partly filled 5f shell has several states in r²SCAN, and a calculation can end in one that is up to 0.1 eV per atom above the lowest, with another gap and another ranking of the magnetic orders. In our tests, r²SCAN's volumes for metals with moments on americium ran from 4 to 15% too large. In our tests against measurement, r²SCAN bound trivalent americium too weakly, by about 0.8 eV for each Am atom, and tetravalent by 0.4. So it can make americium divalent where it really isn't.", "The ground state's moments on americium are the spins alone, without the orbital moments that spin–orbit coupling brings. In trivalent americium, the usual kind, the orbital moment cancels the spin, so americium may really have no moment.", "DFT can miss strong correlation in the 5f bands of americium, so the real states at the Fermi level may be quite different.", "Without a U, r²SCAN can turn an insulating oxide or halide with moments into a metal.", "r²SCAN can give a metal moments that are too large, or that the real one lacks, and can choose the wrong order."], "caution": "The crystal's structure or ground state is in some doubt; see the notes after the results.", "structure": {"cell": {"a": 3.706, "c": 13.814}, "sites": [["Fr", "2c", "1/3", "2/3", 0.25], ["Am", "2a", 0, 0, 0], ["O", "4f", "1/3", "2/3", 0.5802]], "relaxed_in": "r²SCAN", "starting_structure": "a guess, made by putting other elements into another crystal's structure, with its cell estimated from like compounds, by learned potentials and a fit to DFT's volumes"}, "values": {"band_gap_eV": 1.77, "gap_type": "direct", "valence_top_at": "Γ", "conduction_bottom_at": "Γ", "least_direct_gap_eV": 1.77, "band_gap_with_spin_orbit_eV": null}, "ground_state": {"method": "r²SCAN", "program": "our DFT code", "energy_above_hull_meV_per_atom": 0, "band_gap_eV": 0.0, "band_gap_with_spin_orbit_eV": 0.0, "magnetic_order": "ferromagnetic", "kind_of_order_is_decided_in_this_method": false}, "notes_on_the_results": {"notes": ["Both edges belong to the majority spin.", "The structure was relaxed as a metal's, since r²SCAN leaves it no gap.", "The remaining notes are on the crystal's structure and ground state.", "The magnetic order is undecided, since the lowest states are too close to rank with confidence.", "Spin–orbit coupling takes the ground state's density of states at the Fermi level from 0.10 to 0.28 per eV per atom."]}, "run_times": {"this_property": ["Our DFT code, HSE06 single point with band energies, 2 runs (8 atoms, 128 k-points, bands at 3 k-points, spin-polarised): 4.8 to 6.3 min each on 32 vCPUs (Intel Xeon).", "Our DFT code, PBEsol+U single point, 2 runs (8 atoms, 32 k-points, spin-polarised): 9 to 12 s each on 4 vCPUs (Intel Xeon).", "Our DFT code, PBEsol+U search for the lowest filling of the orbitals (8 atoms, 32 k-points, spin-polarised, light settings): 56 s on 4 vCPUs (Intel Xeon).", "Together these used 6.0 vCPU-hours."]}}